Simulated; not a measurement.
{"formula": "In6WO12", "space_group": "R-3", "property": "a calculation that gave no result", "of": {"calculation": "a search for hops in a learned potential", "settings": {"ion": "In", "by": "interstitial"}}, "method": {"name": "a search for hops in a learned potential, for the crystal as relaxed in r²SCAN", "program": "UPET 0.3.1, and the DFT code"}, "notes": ["The remaining notes are on the crystal's structure and ground state.", "The gap in r²SCAN is typically 20 to 30% too narrow, by our tests."], "structure": {"cell": {"a": 9.517, "c": 8.951}, "sites": [["In", "18f", 0.0331, 0.2492, 0.6442], ["W", "3a", 0, 0, 0], ["O", "18f", 0.0167, 0.1766, 0.8813], ["O", "18f", 0.0193, 0.2186, 0.3945]], "relaxed_in": "r²SCAN", "starting_structure": "a measured one from the Crystallography Open Database"}, "ground_state": {"method": "r²SCAN", "program": "dft", "energy_above_hull_meV_per_atom": 7, "magnetic_order": "none"}, "notes_on_the_results": {"notes": ["No barrier is given for interstitial In, since the search in the learned potential failed to reach the saddle of a hop that may decide the barrier, and a second search, in PET-OMat, gave no sound path either. So DFT had no sound path to calculate. The search ran in the learned potential PET-MAD, in a supercell of 57 atoms that repeats every 9.0 Å, with the crystal's lattice held. The interstitial and its saddles were then relaxed again in a cell of 171 atoms (13.1 Å), whose energies are given. The potential has no notion of charge. The interstitial can rest in several forms. Form A is at (0.00, 0.00, 0.26), with 6 O at 2.16 Å and 1 W at 2.78 Å. Form B, which is 0.11 eV higher, is at (0.00, 0.00, 0.50), with 6 O at 2.13 Å and 6 In at 2.93 Å. Energies are counted from the interstitial's lowest form. The interstitial's lowest hops are one from form A to form B, of 2.19 Å along c, with its saddle at 1.11 eV; one from form A to form B, in which 2 atoms move together, by 3.97 and 2.57 Å, at 1.47 eV; one from form B to form B, in which 2 atoms move together, by 4.29 and 2.58 Å, at 1.50 eV; one from form A to form B, in which 2 atoms move together, by 4.30 and 2.40 Å, at 1.51 eV; one from form A to form A, of 5.66 Å along ⟨2 −2 1⟩, at 1.63 eV (2.58 in the smaller cell). Of 25 candidate hops, 7 were followed to a saddle. As the potential relaxes them, without DFT, the hops that it followed to a saddle cross the crystal in all three directions at 1.47 eV, which is at best an upper limit. That figure doesn't count as a value. Halfway along, and roughly relaxed by the potential in the smaller cell, one hop whose saddle wasn't reached lies at 0.07 eV. The search broke down there, so that is no result. Its band had its highest image at 1.95 eV when given up, which is no result either. The search was then repeated with PET-OMat as the potential. As the potential relaxes them, without DFT, the hops that it followed to a saddle cross the crystal in all three directions at 1.52 eV, which fails a check and may be far off. That figure doesn't count as a value. Halfway along, and roughly relaxed by the potential in the smaller cell, one hop whose saddle wasn't reached lies at 0.91 eV. The search broke down there, so that is no result. Its band had its highest image at 7.67 eV when given up, which is no result either. Every barrier, place, length and energy here, but the perfect crystal's, comes from structures that the learned potential relaxed and DFT didn't. Fixed settings of the search for hops, unless a run says otherwise: BFGS relaxes the defect's forms to 0.015 eV/Å or for 150 steps, whichever comes first. Each hop is first relaxed halfway along, in up to 5 of the roomiest ways past the atoms in between. Only hops that may bear on a barrier, and a few more, get a band, by one of those ways. Another way gets one only if its middle lies below that band's top, so a lower way can be missed. A band starts with 5 to 9 images between its ends, and has springs of 1 eV/Å² and the improved tangent. FIRE moves it to 0.3 eV/Å or for 25 steps, and then, with its top image climbing and looser limits for the others, to 0.04 eV/Å or for 80 steps. A band that passes a resting place is split there. A top image that hasn't settled is then moved on its own, by BFGS. A hop is given up if its ends relax to other places, if over 0.12 eV/Å is left on its top image, or if an atom jumps over 2.2 Å between images. In a larger cell BFGS relaxes each form and saddle to 0.01 eV/Å or for 110 steps, with a saddle kept from moving along its band. Any band still running 120 minutes into the search is stopped, and so is any relaxation at 180 minutes. Within one search, any second potential only recalculates the energies, with no atom moved, and its figures aren't given here."]}, "run_times": {"this_calculation": ["The learned potential PET-MAD, relaxations and nudged elastic bands for an interstitial's hops, then single points of the smaller cell in PET-OMat (58 atoms, at least 7 paths, minima and saddles relaxed again with 172 atoms): 2.0 h on 16 vCPUs (AMD EPYC).", "The learned potential PET-OMat, relaxations and nudged elastic bands for an interstitial's hops, then single points of the smaller cell in PET-MAD (58 atoms, at least 7 paths, minima and saddles relaxed again with 172 atoms): 2.1 h on 16 vCPUs (AMD EPYC).", "Together these used 66 vCPU-hours."]}}